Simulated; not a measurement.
{"formula": "MnFeTe2", "space_group": "P-4m2", "property": "altermagnetism and spin splitting", "method": {"name": "r²SCAN+rVV10", "program": "dft", "known_error": "Its classing of a given order agreed with a second analysis for all 137 antiferromagnets in our tests, so it is as sure as the calculated order and structure."}, "notes": ["These values belong to the calculated collinear order, which may well not be the real one, and another order would have others.", "The values leave out spin–orbit coupling.", "The remaining notes are on the crystal's structure and ground state.", "r²SCAN's large moments can open a gap in a chalcogenide or pnictide of Fe, Co or Ni that is really a metal, as FeSe is, though a real gap may also be over twice as wide.", "r²SCAN+rVV10 can choose the wrong magnetic order, or give one to a crystal that really has none."], "caution": "The crystal's structure or ground state is in some doubt; see the notes after the results.", "values": {"is_altermagnet": false, "largest_spin_moment_within_a_sphere_μB": 3.98}, "structure": {"cell": {"a": 4.12, "c": 6.298}, "sites": [["Mn", "1a", 0, 0, 0], ["Fe", "1b", 0.5, 0.5, 0], ["Te", "2g", 0, 0.5, 0.2716]], "relaxed_in": "r²SCAN+rVV10", "starting_structure": "a calculated one from the Alexandria database"}, "ground_state": {"method": "r²SCAN+rVV10", "program": "dft", "energy_above_hull_meV_per_atom": 71, "magnetic_order": "antiferromagnetic", "kind_of_order_is_decided_in_this_method": false}, "notes_on_the_results": {"notes": ["In the calculated order, spins are opposed in half of the Fe–Mn pairs at 2.91 Å and in all of the Fe–Fe pairs at 4.12 Å. The real crystal's pattern can be another.", "It isn't an altermagnet, since a translation takes one spin's atoms to the other's, which makes the two spins' bands the same at every k-point. None of the orders that were searched is one.", "The remaining notes are on the crystal's structure and ground state.", "The magnetic order is undecided, since the states that were compared may fill their orbitals differently.", "In its magnetic order, a distortion strains the crystal by up to 2.7%, which is averaged out in the structure that is given."]}}